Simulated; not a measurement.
{"formula": "RbBr", "space_group": "Fm-3m", "property": "sound speeds, the Debye temperature, and rough estimates of the thermal conductivity", "method": {"name": "Christoffel's equation for sound, starting from the crystal as relaxed in PBE+D3", "program": "dft", "run_in": "PBE+D3", "by_quantity": ["Debye temperature, longitudinal speed of sound, transverse speed of sound: PBE+D3, from the elastic constants"], "in_general": "The elastic constants, from strained cells in the ground state's own method, give the speeds and the Debye temperature. Cahill's model gives the conductivity of a glass, and Slack's formula a rough one for the crystal, with no scattering calculated and the anharmonicity guessed from Poisson's ratio. In our test on 51 measured crystals, with r²SCAN's elastic constants, Slack's was typically off by a factor of 2.6, either way. The ground state's own program gives the stresses. Our own scripts fit the elastic constants to them, and apply the published formulas."}, "values": {"longitudinal_sound_speed_of_a_polycrystal_in_km/s": 2.61, "shear_sound_speed_of_a_polycrystal_in_km/s": 1.42, "Debye_mean_of_the_sound_speeds_in_km/s": 1.49, "highest_sound_speed_in_any_direction_in_km/s": 3.22, "lowest_sound_speed_in_any_direction_in_km/s": 1.03, "acoustic_impedance_of_a_polycrystal_in_MRayl": 8.8, "Debye_temperature_from_the_elastic_constants_in_K": 129, "least_lattice_thermal_conductivity_at_300_K_by_Cahill's_model_in_W/(m_K)": 0.25, "lattice_thermal_conductivity_at_300_K_by_Slack's_formula_in_W/(m_K)": 1.4}, "structure": {"cell": {"a": 6.886}, "sites": [["Rb", "4a", 0, 0, 0], ["Br", "4b", 0.5, 0.5, 0.5]], "relaxed_in": "PBE+D3", "starting_structure": "a measured one from the Crystallography Open Database"}, "notes_on_the_results": {"notes": ["Sound, from the elastic constants by the DFT code's PBE+D3: in a polycrystal 2.61 km/s lengthwise and 1.42 in shear, from a bulk modulus of 13.9 GPa, a shear modulus of 6.8 GPa and a density of 3.36 g/cm³. Its acoustic impedance is 8.8 MRayl.", "The three waves' speeds in km/s are 3.22, 1.03 and 1.03 along a. Over all directions they range from 1.03 to 3.22.", "Debye temperature: 129 K, from a mean speed of 1.49 km/s, which is over the single crystal's directions and weights the slowest waves most.", "Cahill's model gives 0.25 W/(m K) at 300 K for the conductivity that its lattice would have as a glass, which is roughly the least that it could have.", "Slack's formula gives 1.4 W/(m K) at 300 K, for 2 atoms in the primitive cell and a Grüneisen parameter of 1.71, which is only guessed from Poisson's ratio, 0.29. No scattering of phonons was calculated."]}, "run_times": {"this_calculation": ["PBE+D3 relaxation in a fixed cell for the elastic constants, 2 runs (2 atoms, 6×6×6 k-mesh, 1 step): 2 s each on 4 vCPUs (Intel Xeon)."]}}